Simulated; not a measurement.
{"formula": "Co5AlO8", "space_group": "R-3m", "property": "band gap and magnetic moments under pressure", "method": {"name": "r²SCAN+U (U = 2.3 eV on Co), from cells of slightly less and more volume with the shape and atoms relaxed, at 0 K", "program": "dft", "known_error": "In our tests of r²SCAN on nine mostly stiff crystals without moments, the gap's dE/d ln V was on average 1.0 eV from the measured one and its dE/dP 7 meV per GPa, though a soft crystal's error per GPa can be many times that, and those tests say nothing of a magnet's slopes."}, "notes": ["The remaining notes are on the crystal's structure and ground state.", "In our tests on oxides, the gap in r²SCAN with a U missed measured ones by 0.5 eV on average, and was about as often too wide as too narrow.", "r²SCAN+U can choose the wrong magnetic order, or give one to a crystal that really has none."], "caution": "Some of these results are doubtful; see the notes after them.", "structure": {"cell": {"a": 5.738, "c": 13.932}, "sites": [["Co", "6c", 0, 0, 0.3763], ["Co", "9d", 0.5, 0, 0.5], ["Al", "3a", 0, 0, 0], ["O", "6c", 0, 0, 0.2363], ["O", "18h", 0.1473, 0.8527, 0.0868]], "relaxed_in": "r²SCAN+U (U = 2.3 eV on Co)", "starting_structure": "a guess, made by putting other elements into another crystal's structure, and relaxing or resizing it with learned potentials"}, "values": {"gap_slope_with_pressure_meV_per_GPa": 1.4, "gap_slope_with_log_volume_eV": -0.29, "least_direct_gap_slope_with_log_volume_eV": -0.8, "log_moment_slope_with_log_volume": 1.62, "hydrostatic_bulk_modulus_GPa": 214}, "ground_state": {"method": "r²SCAN+U", "program": "dft", "energy_above_hull_meV_per_atom": 0, "band_gap_eV": 2.39, "magnetic_order": "antiferromagnetic"}, "notes_on_the_results": {"notes": ["With 2% less and more volume (steps of 0.02 in ln V), and the shape and atoms relaxed, in the same magnetic order, the pressure changes by +4.50 and −4.07 GPa, which is a bulk modulus of 214 GPa. Each 1% of volume changes a by 0.33% and c by 0.34%.", "The r²SCAN+U gap changes by +6 meV when squeezed and by −6 meV when stretched, so dE/d ln V is −0.29 eV and dE/dP is 1.4 meV per GPa.", "The least direct gap changes by +16 meV when squeezed and by −16 meV when stretched, so its dE/d ln V is −0.80 eV and its dE/dP is 3.8 meV per GPa.", "The integral of the spin density's size, which is 0.49 μB per atom, changes by −3.01% when squeezed and by +3.45% when stretched, so d ln m/d ln V is 1.62.", "A slope of under 1 eV in the volume is within the method's error, so even its sign is unsure."]}, "run_times": {"this_property": ["r²SCAN+U relaxation in a fixed cell, 5 runs (28 atoms, 196 k-points, spin-polarised): from 21 s (1 step) to 36 s (4 steps) on 16 vCPUs (AMD EPYC), summing to 2.5 min.", "r²SCAN+U single point with band energies, 3 runs (28 atoms, 196 k-points, spin-polarised): from 17 s to 27 s (both of those: bands at 29 k-points) on 16 vCPUs (AMD EPYC), summing to 64 s.", "Together these used 57 vCPU-minutes."]}}